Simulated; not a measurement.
{"series": "Core levels after adsorption of NMe3 on hydroxylated crystalline oxides", "what_changes": "the oxide", "about": "These values are gathered from the members' own records, and the series may have further members that aren't given here. A pair of members is compared in the methods that have both. The methods disagree on it if two put it in opposite orders, each by more than any stated margin, and it's otherwise too close to tell if one is within that margin. Signs are counted likewise. A percentage is null where the mean size is within the margin. Agreement between methods doesn't show that they're right.", "quantities": [{"quantity": "N 1s binding energy from the clean face's vacuum level, in eV", "methods_and_checks": ["Plane-wave PAW DFT in VASP 6.6.1, as the difference of total energies with and without a core hole, corrected on a surface for the hole's periodic images. Each functional takes the same structure, which r²SCAN+rVV10 in our DFT code relaxed, mostly from a learned potential's proposal. Each element's binding energies are tied to one measured line, so the functionals' agreement on their size shows little, and it's their changes between members that test them. The runs have a frozen core, and on our test molecules r²SCAN's 2p shifts of Al, Si, P and S were on average 6 to 7% larger than all-electron PySCF's, by up to 0.6 eV, and some metals' were off by as large a share or more. A small shift whose initial- and final-state parts nearly cancel can be off by a larger one. A member with unlike atoms of an element gives the sort that its note names. Unless the quantity names an element, that atom can be of another element from one member to the next, as the one that binds comes first. Outside metals each face has its own zero, its vacuum level, so a change of binding energy between faces includes that of their potentials, and spectra wouldn't show it as it stands. Members can differ in their site and coverage, and their own records have the known errors."], "members": [{"member": "α-cristobalite SiO₂(101) with 4.9 single silanols per nm²", "note": "1s of N in NMe3 (which has no bond to the surface), bonded to 3 C; its sort is unchecked against measurements", "r²SCAN": 405.62, "HSE06": 405.64, "PBEsol": 405.75}, {"member": "hydroxylated monoclinic ZrO₂(-111), with 4.5 bridging OH per nm²", "note": "1s of N in NMe3, bonded to 3 C, and to Zr of the surface; its sort is unchecked against measurements", "r²SCAN": 404.49, "HSE06": 404.56, "PBEsol": 404.62}, {"member": "hydroxylated monoclinic HfO₂(-111), with 2.3 terminal OH and 2.3 bridging OH per nm²", "note": "1s of N in NMe3, bonded to 3 C, and to Hf of the surface; its sort is unchecked against measurements", "r²SCAN": 404.82, "HSE06": 404.89, "PBEsol": 404.93}], "agreement": {"margin": 0.1, "all methods": {"on_each_member's_sign": {"agree": 3, "disagree": 0}, "on_each_pair's_order": {"agree": 3, "disagree": 0}}, "HSE06 against r²SCAN": {"on_each_member's_sign": {"agree": 3, "disagree": 0}, "on_each_pair's_order": {"agree": 3, "disagree": 0}, "mean_difference": 0.0533, "mean_absolute_difference_as_percent_of_the_mean_size": 0.0, "mean_absolute_difference_in_changes_between_members_as_percent_of_their_mean_size": 4.4}, "PBEsol against r²SCAN": {"on_each_member's_sign": {"agree": 3, "disagree": 0}, "on_each_pair's_order": {"agree": 3, "disagree": 0}, "mean_difference": 0.123, "mean_absolute_difference_as_percent_of_the_mean_size": 0.0, "mean_absolute_difference_in_changes_between_members_as_percent_of_their_mean_size": 1.8}}}, {"quantity": "shift from free NMe3's N bonded to 3 C, in eV", "methods_and_checks": ["Plane-wave PAW DFT in VASP 6.6.1, as the difference of total energies with and without a core hole, corrected on a surface for the hole's periodic images. Each functional takes the same structure, which r²SCAN+rVV10 in our DFT code relaxed, mostly from a learned potential's proposal. Each element's binding energies are tied to one measured line, so the functionals' agreement on their size shows little, and it's their changes between members that test them. The runs have a frozen core, and on our test molecules r²SCAN's 2p shifts of Al, Si, P and S were on average 6 to 7% larger than all-electron PySCF's, by up to 0.6 eV, and some metals' were off by as large a share or more. A small shift whose initial- and final-state parts nearly cancel can be off by a larger one. A member with unlike atoms of an element gives the sort that its note names. Unless the quantity names an element, that atom can be of another element from one member to the next, as the one that binds comes first. Outside metals each face has its own zero, its vacuum level, so a change of binding energy between faces includes that of their potentials, and spectra wouldn't show it as it stands. Members can differ in their site and coverage, and their own records have the known errors."], "members": [{"member": "α-cristobalite SiO₂(101) with 4.9 single silanols per nm²", "note": "1s of N in NMe3 (which has no bond to the surface), bonded to 3 C; counted from free NMe3's N bonded to 3 C; its sort is unchecked against measurements", "r²SCAN": 0.86, "HSE06": 0.86, "PBEsol": 0.84}, {"member": "hydroxylated monoclinic ZrO₂(-111), with 4.5 bridging OH per nm²", "note": "1s of N in NMe3, bonded to 3 C, and to Zr of the surface; counted from free NMe3's N bonded to 3 C; its sort is unchecked against measurements", "r²SCAN": -0.26, "HSE06": -0.22, "PBEsol": -0.3}, {"member": "hydroxylated monoclinic HfO₂(-111), with 2.3 terminal OH and 2.3 bridging OH per nm²", "note": "1s of N in NMe3, bonded to 3 C, and to Hf of the surface; counted from free NMe3's N bonded to 3 C; its sort is unchecked against measurements", "r²SCAN": 0.07, "HSE06": 0.1, "PBEsol": 0.01}], "agreement": {"margin": 0.1, "all methods": {"on_each_member's_sign": {"agree": 2, "disagree": 0, "too_close_to_tell": 1}, "on_each_pair's_order": {"agree": 3, "disagree": 0}}, "HSE06 against r²SCAN": {"on_each_member's_sign": {"agree": 2, "disagree": 0, "too_close_to_tell": 1}, "on_each_pair's_order": {"agree": 3, "disagree": 0}, "mean_difference": 0.0233, "mean_absolute_difference_as_percent_of_the_mean_size": 5.9, "mean_absolute_difference_in_changes_between_members_as_percent_of_their_mean_size": 3.6}, "PBEsol against r²SCAN": {"on_each_member's_sign": {"agree": 2, "disagree": 0, "too_close_to_tell": 1}, "on_each_pair's_order": {"agree": 3, "disagree": 0}, "mean_difference": -0.04, "mean_absolute_difference_as_percent_of_the_mean_size": 10.1, "mean_absolute_difference_in_changes_between_members_as_percent_of_their_mean_size": 3.6}}}, {"quantity": "C 1s binding energy from the clean face's vacuum level, in eV", "methods_and_checks": ["Plane-wave PAW DFT in VASP 6.6.1, as the difference of total energies with and without a core hole, corrected on a surface for the hole's periodic images. Each functional takes the same structure, which r²SCAN+rVV10 in our DFT code relaxed, mostly from a learned potential's proposal. Each element's binding energies are tied to one measured line, so the functionals' agreement on their size shows little, and it's their changes between members that test them. The runs have a frozen core, and on our test molecules r²SCAN's 2p shifts of Al, Si, P and S were on average 6 to 7% larger than all-electron PySCF's, by up to 0.6 eV, and some metals' were off by as large a share or more. A small shift whose initial- and final-state parts nearly cancel can be off by a larger one. A member with unlike atoms of an element gives the sort that its note names. Unless the quantity names an element, that atom can be of another element from one member to the next, as the one that binds comes first. Outside metals each face has its own zero, its vacuum level, so a change of binding energy between faces includes that of their potentials, and spectra wouldn't show it as it stands. Members can differ in their site and coverage, and their own records have the known errors."], "members": [{"member": "α-cristobalite SiO₂(101) with 4.9 single silanols per nm²", "note": "1s of C in NMe3 (which has no bond to the surface), bonded to 3 H and N; its sort is unchecked against measurements", "r²SCAN": 291.6, "HSE06": 291.61, "PBEsol": 291.55}, {"member": "hydroxylated monoclinic ZrO₂(-111), with 4.5 bridging OH per nm²", "note": "1s of C in NMe3, bonded to 3 H and N; its sort is unchecked against measurements", "r²SCAN": 290.27, "HSE06": 290.31, "PBEsol": 290.22}, {"member": "hydroxylated monoclinic HfO₂(-111), with 2.3 terminal OH and 2.3 bridging OH per nm²", "note": "1s of C in NMe3, bonded to 3 H and N; its sort is unchecked against measurements", "r²SCAN": 290.51, "HSE06": 290.56, "PBEsol": 290.43}], "agreement": {"margin": 0.1, "all methods": {"on_each_member's_sign": {"agree": 3, "disagree": 0}, "on_each_pair's_order": {"agree": 3, "disagree": 0}}, "HSE06 against r²SCAN": {"on_each_member's_sign": {"agree": 3, "disagree": 0}, "on_each_pair's_order": {"agree": 3, "disagree": 0}, "mean_difference": 0.0333, "mean_absolute_difference_as_percent_of_the_mean_size": 0.0, "mean_absolute_difference_in_changes_between_members_as_percent_of_their_mean_size": 3.0}, "PBEsol against r²SCAN": {"on_each_member's_sign": {"agree": 3, "disagree": 0}, "on_each_pair's_order": {"agree": 3, "disagree": 0}, "mean_difference": -0.06, "mean_absolute_difference_as_percent_of_the_mean_size": 0.0, "mean_absolute_difference_in_changes_between_members_as_percent_of_their_mean_size": 2.3}}}, {"quantity": "shift from free NMe3's C bonded to 3 H and N, in eV", "methods_and_checks": ["Plane-wave PAW DFT in VASP 6.6.1, as the difference of total energies with and without a core hole, corrected on a surface for the hole's periodic images. Each functional takes the same structure, which r²SCAN+rVV10 in our DFT code relaxed, mostly from a learned potential's proposal. Each element's binding energies are tied to one measured line, so the functionals' agreement on their size shows little, and it's their changes between members that test them. The runs have a frozen core, and on our test molecules r²SCAN's 2p shifts of Al, Si, P and S were on average 6 to 7% larger than all-electron PySCF's, by up to 0.6 eV, and some metals' were off by as large a share or more. A small shift whose initial- and final-state parts nearly cancel can be off by a larger one. A member with unlike atoms of an element gives the sort that its note names. Unless the quantity names an element, that atom can be of another element from one member to the next, as the one that binds comes first. Outside metals each face has its own zero, its vacuum level, so a change of binding energy between faces includes that of their potentials, and spectra wouldn't show it as it stands. Members can differ in their site and coverage, and their own records have the known errors."], "members": [{"member": "α-cristobalite SiO₂(101) with 4.9 single silanols per nm²", "note": "1s of C in NMe3 (which has no bond to the surface), bonded to 3 H and N; counted from free NMe3's C bonded to 3 H and N; its sort is unchecked against measurements", "r²SCAN": 0.33, "HSE06": 0.33, "PBEsol": 0.27}, {"member": "hydroxylated monoclinic ZrO₂(-111), with 4.5 bridging OH per nm²", "note": "1s of C in NMe3, bonded to 3 H and N; counted from free NMe3's C bonded to 3 H and N; its sort is unchecked against measurements", "r²SCAN": -1.0, "HSE06": -0.98, "PBEsol": -1.06}, {"member": "hydroxylated monoclinic HfO₂(-111), with 2.3 terminal OH and 2.3 bridging OH per nm²", "note": "1s of C in NMe3, bonded to 3 H and N; counted from free NMe3's C bonded to 3 H and N; its sort is unchecked against measurements", "r²SCAN": -0.76, "HSE06": -0.73, "PBEsol": -0.85}], "agreement": {"margin": 0.1, "all methods": {"on_each_member's_sign": {"agree": 3, "disagree": 0}, "on_each_pair's_order": {"agree": 3, "disagree": 0}}, "HSE06 against r²SCAN": {"on_each_member's_sign": {"agree": 3, "disagree": 0}, "on_each_pair's_order": {"agree": 3, "disagree": 0}, "mean_difference": 0.0167, "mean_absolute_difference_as_percent_of_the_mean_size": 2.4, "mean_absolute_difference_in_changes_between_members_as_percent_of_their_mean_size": 2.3}, "PBEsol against r²SCAN": {"on_each_member's_sign": {"agree": 3, "disagree": 0}, "on_each_pair's_order": {"agree": 3, "disagree": 0}, "mean_difference": -0.07, "mean_absolute_difference_as_percent_of_the_mean_size": 10.0, "mean_absolute_difference_in_changes_between_members_as_percent_of_their_mean_size": 2.3}}}, {"quantity": "shift from the substrate's own line, of a surface atom that the species has changed, in eV", "methods_and_checks": ["Plane-wave PAW DFT in VASP 6.6.1, as the difference of total energies with and without a core hole, corrected on a surface for the hole's periodic images. Each functional takes the same structure, which r²SCAN+rVV10 in our DFT code relaxed, mostly from a learned potential's proposal. Each element's binding energies are tied to one measured line, so the functionals' agreement on their size shows little, and it's their changes between members that test them. The runs have a frozen core, and on our test molecules r²SCAN's 2p shifts of Al, Si, P and S were on average 6 to 7% larger than all-electron PySCF's, by up to 0.6 eV, and some metals' were off by as large a share or more. A small shift whose initial- and final-state parts nearly cancel can be off by a larger one. A member with unlike atoms of an element gives the sort that its note names. Unless the quantity names an element, that atom can be of another element from one member to the next, as the one that binds comes first. Outside metals each face has its own zero, its vacuum level, so a change of binding energy between faces includes that of their potentials, and spectra wouldn't show it as it stands. Members can differ in their site and coverage, and their own records have the known errors."], "members": [{"member": "hydroxylated monoclinic ZrO₂(-111), with 4.5 bridging OH per nm²", "note": "3d5/2 of surface Zr bonded to 6 O, and to N of the species; its sort is unchecked against measurements", "r²SCAN": -0.2, "HSE06": -0.2, "PBEsol": -0.19}, {"member": "hydroxylated monoclinic HfO₂(-111), with 2.3 terminal OH and 2.3 bridging OH per nm²", "note": "4f7/2 of surface Hf bonded to 6 O, and to N of the species; its sort is unchecked against measurements", "r²SCAN": -0.14, "HSE06": -0.13, "PBEsol": -0.13}], "agreement": {"margin": 0.1, "all methods": {"on_each_member's_sign": {"agree": 2, "disagree": 0}, "on_each_pair's_order": {"agree": 0, "disagree": 0, "too_close_to_tell": 1}}, "HSE06 against r²SCAN": {"on_each_member's_sign": {"agree": 2, "disagree": 0}, "on_each_pair's_order": {"agree": 0, "disagree": 0, "too_close_to_tell": 1}, "mean_difference": 0.005, "mean_absolute_difference_as_percent_of_the_mean_size": 2.9, "mean_absolute_difference_in_changes_between_members_as_percent_of_their_mean_size": null}, "PBEsol against r²SCAN": {"on_each_member's_sign": {"agree": 2, "disagree": 0}, "on_each_pair's_order": {"agree": 0, "disagree": 0, "too_close_to_tell": 1}, "mean_difference": 0.01, "mean_absolute_difference_as_percent_of_the_mean_size": 5.9, "mean_absolute_difference_in_changes_between_members_as_percent_of_their_mean_size": null}}}]}